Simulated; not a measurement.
{"formula": "ScN", "space_group": "Fm-3m", "property": "thermal expansion", "method": {"name": "the quasi-harmonic approximation to first order (Grüneisen's relation), by finite displacements in r²SCAN", "program": "The DFT code for the forces and stresses, with our own scripts for the phonons and their sums", "known_error": "In our test of r²SCAN on 31 insulators without moments, mostly simple and all bonded in three dimensions, the mean coefficient near 300 K was typically 9% from the measured one, and nine in ten were within 20%."}, "notes": ["The phonons are frozen waves at 2 special wavevectors, in supercells of up to 8 atoms, with the crystal pulled and pushed by up to 0.8%.", "The modes and the stiffness are kept as at 0 K, so above 300 K a real crystal's coefficient usually rises further than these do.", "The full quasi-harmonic approximation, which lets the crystal soften as it swells, tends to overshoot in insulators. Here it takes each frequency as a straight line in the strain, which raised its value by 1 to 8% in our test on seven cubic crystals.", "In our test, a finer set of wavevectors typically moved the Grüneisen parameter of a group of modes by under 0.1, but by up to 0.4, and its mean frequency by up to 6%.", "Left out are defects, melting and other changes of phase, and any anharmonicity beyond the modes' shift with strain.", "A mean coefficient is over the directions, and at one temperature unless a range is named. The bulk moduli are Reuss's bound. Those at 0 and 300 K are the static lattice's at those temperatures' volumes, so they have only the softening that comes from swelling. The modes are grouped by frequency, and their Grüneisen parameters are weighted by heat capacity. Those, the thermal pressures and any compliances are at the volume of 0 K with zero-point motion, and the mean coefficient is the thermal pressure over three times the modulus there."], "caution": "The crystal's structure or ground state is in some doubt; see the notes after the results.", "values": {"mean_linear_expansion_at_300_K_1e-6_per_K": 7.9, "mean_linear_expansion_by_temperature_1e-6_per_K": {"100 K": 2.5, "200 K": 6.2, "300 K": 7.9, "400 K": 8.8, "500 K": 9.2, "700 K": 9.6, "1000 K": 9.8, "1300 K": 9.9}, "mean_linear_expansion_from_300_to_1000_K_1e-6_per_K": 9.4, "fully_quasi_harmonic_expansion_at_300_K_1e-6_per_K": 8.2, "mean_gruneisen_parameter_at_300_K": 1.81, "mean_frequency_by_half_of_the_modes_cm-1": {"lower": 269, "upper": 488}, "gruneisen_parameter_by_half_of_the_modes": {"lower": 2.0, "upper": 1.5}, "part_of_mean_expansion_by_half_of_the_modes_1e-6_per_K": {"lower": 5.2, "upper": 2.8}, "thermal_pressure_at_300_K_MPa_per_K": 5.0, "zero_point_swelling_percent_of_volume": 0.75, "volume_at_300_K_Å3_per_atom": 11.5, "density_at_300_K_g_per_cm3": 4.26, "static_bulk_modulus_GPa": 213, "bulk_modulus_at_0_K_GPa": 208, "bulk_modulus_at_300_K_GPa": 205, "heat_capacity_at_constant_pressure_at_300_K_J_per_K_mol_atoms": 19.1, "specific_heat_at_300_K_J_per_g_K": 0.648}, "measured": ["Measured: bulk modulus 221 GPa (powder, synchrotron XRD in a diamond anvil cell to 53.9 GPa).", "Measured: density 4.2 g/cm³.", "Measured: density 4.21 g/cm³ (B1).", "Measured: heat capacity 37 J/(mol K).", "Measured: heat capacity 37.1 J/(mol K) (298.15 K).", "Measured: linear thermal expansion coefficient 8.1 10⁻⁶/K (Debye-Scherrer X-ray diffraction).", "Measured: linear thermal expansion coefficient 8.4 10⁻⁶/K (face-centred cubic, 293 to 1343 K).", "Measured: volume 10.94 Å³/atom (diffraction).", "Measured: volume 11.39 Å³/atom (diffraction)."], "structure": {"cell": {"a": 4.498}, "sites": [["Sc", "4a", 0, 0, 0], ["N", "4b", 0.5, 0.5, 0.5]], "relaxed_in": "r²SCAN", "starting_structure": "a measured one from the Crystallography Open Database"}, "ground_state": {"method": "r²SCAN", "program": "dft", "energy_above_hull_meV_per_atom": 0, "magnetic_order": "none"}, "notes_on_the_results": {"notes": ["The wavevectors were chosen by the learned potentials PET-OMAD and PET-MAD, which give 8.0 and 8.9 × 10⁻⁶/K for the mean coefficient, on structures that the potentials relaxed and DFT didn't. In our tests such a set typically missed a denser one's mean coefficient by 1%, and one time in ten by 4%.", "No mode at these wavevectors has a negative Grüneisen parameter.", "In DFT the crystal passes our test of stability at the wavevectors that give these numbers, near the volume that zero-point motion gives it. It is stable throughout the zone in the learned potentials PET-OMAD, PET-MAD and PET-OMat, on structures that the potentials relaxed and DFT didn't.", "A separate calculation of its harmonic spectrum, by frozen waves, found no imaginary mode at its own wavevectors.", "The remaining notes are on the crystal's structure and ground state.", "In r²SCAN, a gap as narrow as this crystal's is often half the real one, or less."]}, "run_times": {"this_property": ["The learned potential PET-OMAD, relaxation, and quasi-harmonic phonons in supercells (2-atom unit cell): 32 s on 4 vCPUs (AMD EPYC).", "The learned potential PET-MAD, relaxation, and quasi-harmonic phonons in supercells (2-atom unit cell): 36 s on 4 vCPUs (AMD EPYC).", "The learned potential PET-OMat, relaxation, and quasi-harmonic phonons in supercells (2-atom unit cell): 31 s on 4 vCPUs (AMD EPYC).", "r²SCAN single point, 6 runs (2 atoms, 13×13×13 k-mesh): 1 to 2 s each on 4 vCPUs (AMD EPYC), summing to 9 s.", "r²SCAN single point, 6 runs (8 atoms): from 6 s (572 k-points) to 19 s (616 k-points) on 16 vCPUs (AMD EPYC), summing to 72 s.", "Together these used 26 vCPU-minutes."]}}